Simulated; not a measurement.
{"formula": "Pd8In2Ga", "space_group": "Immm", "property": "orbital make-up of the electronic states", "method": {"name": "r²SCAN, with Löwdin's projections of the states", "program": "our DFT code", "known_error": "In our tests on 61 crystals, our DFT code and VASP agreed within 0.05 eV on a centre and 1 point on a share nine times in ten, but another choice of orbitals often changes a share by 10 to 60% of itself, and typically moves a centre by 0.1 eV, or by 0.3 for an early metal's d and 0.7 for a metal's p."}, "notes": ["Our DFT code projects the states on free atoms' orbitals, made orthogonal by Löwdin's method, and our own script averages over energy, so counts and shares are approximate.", "A shell's centre is the mean energy of the middle 80% of its filled states, over all its element's atoms, and its marks are the means around their 10% and 90% points. Its count includes its share of the bonds, so a formally empty shell has one too.", "Energies are from the Fermi level, and states are counted down to −12 eV, or −17 for In 5s, In 5p, Ga 4s and Ga 4p. A shell may have gaps between its marks, so its centre is a mean and needn't be a level. Weight in a distant band can pull a mark far out, and the centre too.", "Densities of states are of both spins, and are converged to about 5%, except beside narrow peaks and in dips. Those at the Fermi level are averaged over about 0.1 eV, so beside a steep edge they take in its tail.", "The rest of the states lies in shells that aren't named, such as most elements' outer s, or in no orbital, as between the atoms. Most metals' empty p shells aren't projected on, so their neighbours' counts and shares take in part of that weight.", "These states are calculated without spin–orbit coupling, which would split In 5p."], "structure": {"cell": {"a": 4.515, "b": 5.925, "c": 13.305}, "sites": [["Pd", "4g", 0, 0.2548, 0], ["Pd", "4i", 0, 0, 0.1752], ["Pd", "8l", 0, 0.2402, 0.3579], ["In", "4j", 0.5, 0, 0.3171], ["Ga", "2b", 0, 0.5, 0.5]], "relaxed_in": "r²SCAN", "starting_structure": "a calculated one from the Alexandria database"}, "values": {"filled_shells": {"Pd 4d": {"electrons_per_atom": 9.4, "centre_eV": -2.68, "lower_mark_eV": -4.5, "upper_mark_eV": -1.0}, "In 5s": {"electrons_per_atom": 1.1, "centre_eV": -6.21, "lower_mark_eV": -7.7, "upper_mark_eV": -1.5}, "In 5p": {"electrons_per_atom": 1.9, "centre_eV": -3.6, "lower_mark_eV": -5.5, "upper_mark_eV": -0.9}, "Ga 4s": {"electrons_per_atom": 1.2, "centre_eV": -6.91, "lower_mark_eV": -8.3, "upper_mark_eV": -1.7}, "Ga 4p": {"electrons_per_atom": 2.0, "centre_eV": -3.61, "lower_mark_eV": -5.3, "upper_mark_eV": -0.7}}, "states_at_the_fermi_level_per_eV_per_atom": 0.29, "mean_states_per_eV_per_atom_in_ranges_from_the_fermi_level": {"−1.5 to 0 eV": 1.05, "−0.3 to 0 eV": 0.3, "0 to 0.3 eV": 0.3, "0 to 1.5 eV": 0.33}, "shares_at_the_fermi_level_percent": {"Pd 4d": 50, "In 5p": 20, "Ga 4p": 10, "In 5s": 4, "Ga 4s": 2, "the rest": 14}, "states_at_the_fermi_level_per_eV_per_atom_of_its_element": {"Pd 4d": 0.2, "In 5s": 0.063, "In 5p": 0.32, "Ga 4s": 0.056, "Ga 4p": 0.33}}, "ground_state": {"method": "r²SCAN", "program": "our DFT code", "energy_above_hull_meV_per_atom": 72, "magnetic_order": "none"}, "notes_on_the_results": {"notes": ["Within 1.5 eV of the Fermi level the density of states, per eV and atom and averaged over about 0.1 eV, is highest (2.18) at −1.40 eV. Within 1.5 eV of the Fermi level it is lowest (0.25) at the upper end of that range."]}, "run_times": {"this_property": ["Our DFT code, r²SCAN single point with density of states (11 atoms, 8×8×8 k-mesh, 15×15×15 k-mesh for the density of states): 53 s on 16 vCPUs (AMD EPYC)."]}}